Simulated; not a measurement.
{"formula": "SrSnO3", "space_group": "Imma", "property": "barrier to an ion's migration", "of": {"ion": "O", "charge": -2, "mechanism": "vacancy", "path": "the easiest that leads in all three directions"}, "method": {"name": "r²SCAN in a supercell, on paths from nudged elastic bands in the learned potential PET-MAD", "program": "The DFT code, with UPET 0.3.1 and ASE 3.30 for the paths", "known_error": "For doubly charged ions in crystals without moments we have compared only four barriers with measurements, which plain r²SCAN missed by 0.1 to 0.3 eV, three of them too low."}, "notes": ["The barrier is the least energy, above the lowest form of one isolated vacancy, at which the hops that were found join into one network in three directions. The energy to make the vacancy, its binding to other defects, and zero-point motion are left out.", "The supercell has 80 atoms and repeats every 11.4 Å, with the crystal's lattice held. The vacancy is made by removing O²⁻, against a uniform background charge, so no polaron goes with it.", "The potential's own values and the size corrections come from structures that the learned potential PET-MAD relaxed and DFT didn't. The potential was trained on r²SCAN, and has no notion of charge.", "Each energy has its own size correction, for the strain between the defect and its periodic copies, which the potential finds in a cell of 320 atoms. By a sum over point charges, the charge's interaction with its copies makes the barrier too high by about 0.5 eV divided by the static permittivity, which wasn't calculated.", "An element's sites are numbered in the order in which the structure lists them.", "Fixed settings of the search for hops, unless a run says otherwise: BFGS relaxes the defect's forms to 0.015 eV/Å or for 150 steps, whichever comes first. A band starts with 5 to 9 images between its ends, and has springs of 1 eV/Å² and the improved tangent. FIRE moves it to 0.3 eV/Å or for 25 steps, and then, with its top image climbing and looser limits for the others, to 0.04 eV/Å or for 80 steps. A band that passes a resting place is split there. A top image that hasn't settled is then moved on its own, by BFGS. A hop is given up if its ends relax to other places, if over 0.12 eV/Å is left on its top image, or if an atom jumps over 2.2 Å between images. In a larger cell BFGS relaxes each form and saddle to 0.01 eV/Å or for 110 steps, with a saddle kept from moving along its band. Any band still running 120 minutes into the search is stopped, and so is any relaxation at 180 minutes.", "Fixed settings of DFT's correction of a hop: it takes up to 10 quasi-Newton steps, which start from the potential's force constants and move no atom over 0.2 Å. They end once the next is predicted to change the energy by under 0.02 eV, or 0.06 after the last that is allowed, and that change is added. A saddle whose first forces reach 0.15 eV/Å (rms) is also tested by a step off it.", "The values leave out spin–orbit coupling.", "The remaining notes are on the crystal's structure and ground state.", "The gap in r²SCAN is typically 20 to 30% too narrow, by our tests."], "caution": "Some of these results are doubtful; see the notes after them.", "structure": {"cell": {"a": 5.717, "b": 8.05, "c": 5.763}, "sites": [["Sr", "4e", 0, 0.25, 0.4927], ["Sn", "4a", 0, 0, 0], ["O", "4e", 0, 0.25, 0.9267], ["O", "8g", 0.25, 0.0402, 0.25]], "relaxed_in": "r²SCAN", "starting_structure": "a calculated one from the Materials Project"}, "values": {"barrier_in_all_three_directions_eV": 0.74, "hops_calculated_in_DFT": [{"between": "O2 and O1", "length_Å": 2.92, "saddle_above_the_lowest_form_eV": 0.73}, {"between": "O2 and O2", "length_Å": 2.95, "direction": "in the bc plane", "saddle_above_the_lowest_form_eV": 0.74}], "energy_above_the_lowest_form_eV": {"O2": 0.0, "O1": 0.06}, "neighbours_of_the_moving_ion": {"at_the_limiting_saddle": "1 Sn at 1.93 Å and 2 Sr at 2.40 Å", "nearest_other_atom_there": "O at 2.84 Å", "nearest_Sn_there_had_they_not_moved": "1.78 Å", "nearest_Sn_when_it_is_on_its_lattice_site": "2 at 2.06 Å"}, "size_correction_in_the_barrier_eV": 0.06, "by_the_learned_potential_alone": {"barrier_in_all_three_directions_eV": 0.81, "energies_along_the_limiting_hop_without_size_correction_eV": [0.0, 0.12, 0.41, 0.75, 0.6, 0.17, 0.01], "limiting_hop_bows_by_Å": 0.3}}, "ground_state": {"method": "r²SCAN", "program": "dft", "energy_above_hull_meV_per_atom": 0, "magnetic_order": "none"}, "notes_on_the_results": {"notes": ["In PET-MAD the perfect supercell is slightly unstable: relaxed from small random shifts, its atoms end up to 0.26 Å from their sites, and its energy falls by 3.8 meV per atom, or 0.30 eV in all. The hops are those of the distorted supercell, with one of each kind standing for the rest.", "As the potential relaxes it, without DFT, the vacancy is lowest at O2. It is 0.04 eV higher at O1.", "On the potential's vacancy and saddle, r²SCAN found forces of 0.08 eV/Å (rms). Relaxing them in r²SCAN moved atoms by up to 0.06 Å. That took 1 step for the vacancy and 1 step for the saddle.", "The easiest path, which crosses the crystal along a, takes 0.68 eV, by a calculation that rests partly on structures which only the potential relaxed.", "In the supercell the potential has 0.76 eV for the saddle that limits its own easiest path, and on the same structures, with no atom moved, a second potential, PET-OMat, has 0.79 eV.", "The search follows a limited number of forms and hops, and can miss a lower path. Of 9 candidate hops, 6 were followed to a saddle."]}, "run_times": {"this_property": ["The learned potential PET-MAD, relaxations and nudged elastic bands for a vacancy's hops (79 atoms, at least 6 paths, minima and saddles relaxed again with 319 atoms): 4.5 min on 16 vCPUs (AMD EPYC).", "The learned potential PET-MAD, finite-difference Hessian to precondition DFT's steps, 4 runs (79 atoms): 1.7 to 2.0 min each on 4 vCPUs (AMD EPYC), summing to 7.2 min.", "r²SCAN single point, 8 runs (79 atoms, 1 k-point, charged cell): 43 to 59 s each on 4 vCPUs, summing to 7.0 min.", "Together these used 2.1 vCPU-hours."]}}